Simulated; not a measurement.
{"formula": "(NH4)2S2O8", "space_group": "P2_1/c", "property": "refractive index and optical absorption", "method": {"name": "r²SCAN+rVV10 by independent particles, moved to HSE06's gap, without excitons, local fields, phonons or spin–orbit coupling", "program": "dft", "known_error": "In our tests on three crystals of molecules or rare-gas atoms the refractive index was 6 to 9% too high, partly because their relaxed cells are denser than the measured ones."}, "notes": ["Local fields, which are strong in a molecule or a molecular ion, would lower the index most along its bonds, and can halve the birefringence.", "The onsets rest on HSE06's gap, which is too narrow in such crystals, and leave out excitons, which lower a real edge and so take back much of that error, or reverse it. In our two tests, that gap lay 0.3 and 0.4 eV above the measured edge of absorption.", "Coordinates of k are in the reciprocal axes of the conventional cell.", "The remaining notes are on the crystal's structure and ground state.", "In a crystal of molecules, the gap in r²SCAN+rVV10 was typically 35 to 45% narrower than by G₀W₀ in our tests."], "values": {"refractive_index_at_long_wavelengths": 1.58, "electronic_permittivity": 2.5, "refractive_index_at_589_nm": 1.59, "refractive_index_at_589_nm_by_polarisation": {"along b": 1.55, "at 60° from c": 1.56, "at 23° from a": 1.66}, "birefringence_at_long_wavelengths": 0.105, "birefringence_at_589_nm": 0.113, "abbe_number": 73, "onset_of_direct_absorption_at_1_per_μm_eV": 6.33, "onset_above_band_gap_eV": 0.03, "onset_of_direct_absorption_at_10_per_μm_eV": 7.29, "direct_absorption_at_589_nm_per_μm": 0, "efficiency_of_an_ideal_solar_cell_0.5_μm_thick_by_direct_absorption_percent": 0.0}, "measured": ["Measured: refractive index 1.5016 (monoclinic, at 589 nm, anisotropic crystal)."], "structure": {"cell": {"a": 6.157, "b": 7.791, "c": 9.379, "beta": 126.75}, "sites": [["N", "4e", 0.0678, 0.1121, 0.3403], ["H", "4e", 0.0459, 0.7085, 0.2476], ["H", "4e", 0.0582, 0.5159, 0.1739], ["H", "4e", 0.1939, 0.0627, 0.3133], ["H", "4e", 0.1774, 0.1569, 0.4686], ["S", "4e", 0.4253, 0.6503, 0.6388], ["O", "4e", 0.2404, 0.5921, 0.6747], ["O", "4e", 0.291, 0.1602, 0.7073], ["O", "4e", 0.3369, 0.7045, 0.0203], ["O", "4e", 0.4087, 0.0193, 0.0253]], "relaxed_in": "r²SCAN+rVV10", "starting_structure": "a measured one from the Crystallography Open Database"}, "ground_state": {"method": "r²SCAN+rVV10", "program": "dft", "energy_above_hull_meV_per_atom": 126, "magnetic_order": "none"}, "notes_on_the_results": {"notes": ["Every transition is moved up by 1.71 eV, which makes the least direct gap 6.32 eV, as in HSE06. That is also its band gap, to within 0.02 eV.", "The transition across r²SCAN+rVV10's least direct gap, at a point near k = (0.34, 0, −0.31), is forbidden or nearly so: its Kane energy 2|p|²/m is under 0.01 eV. No transition at that point up to 3.0 eV higher has a mean Kane energy of 1 eV.", "Some polarisation reaches 1 per μm at 6.32 eV, and at 6.48 eV all of them do, a spread of 0.17 eV. The first polarisation lies perpendicular to the ab plane and the last along b, 90° apart. In between, the strongest absorption falls back to 0.85 per μm, at 6.45 eV.", "Up to 13 eV, the mean ε₂, smoothed by 0.1 eV, has 5 peaks, of which the lowest in energy and the most prominent are 2.0 at 7.5 eV, 0.81 at 8.7 eV, 2.8 at 10.5 eV and 3.5 at 11.8 eV."]}, "run_times": {"this_property": ["HSE06 single point with band energies (40 atoms, 16 k-points, bands at 7 k-points): 32 s on 16 vCPUs (Intel Xeon).", "r²SCAN+rVV10 single point with independent-particle optics (40 atoms, 48 k-points, 24-point k-mesh for the optics, 170 bands, k·p interpolation between the k-points): 36 s on 16 vCPUs (Intel Xeon).", "r²SCAN+rVV10 single point with independent-particle optics (40 atoms, 48 k-points, 1 k-point for the optics, 63 empty bands): 25 s on 16 vCPUs (Intel Xeon).", "Together these used 25 vCPU-minutes."]}}